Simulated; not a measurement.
{"title": "Electromigration barriers: the Zr vacancy on Al3Zr(110)", "crystal": {"formula": "Al3Zr", "structure": "L12", "space group": "Pm-3m (221)", "r²SCAN conventional cell's edges in Å, and its angles": [4.086, 4.086, 4.086, 90.0, 90.0, 90.0]}, "face": "An ideal cut, bare and relaxed, with no search for a reconstruction or segregation. It has Al outermost. Of this plane's 2 ideal cuts it's the lowest in r²SCAN, at the exact composition. Those cuts are all between whole layers. A face with only part of its top layer wasn't among them, and can be lower.", "method": "Plane-wave PAW DFT, in a periodic slab of 84 atoms, 8.7 Å thick, with its lowest layers held, about 15 Å of vacuum and a dipole correction, at the perfect crystal's lattice at 0 K, with no spin–orbit coupling or zero-point energy. The learned potential PET-MAD proposed the starting structures, and gives none of the values. Structures and vibrations are r²SCAN's, without spin, with 0.25 eV of Gaussian smearing and k-points about 0.26 Å⁻¹ apart. Energies are single points on an interpolated mesh that is twice as fine, extrapolated from 0.15 eV of smearing to none, each with a search for lower electronic and magnetic states at 0.27 Å⁻¹. PBEsol and RPBE take those structures, scaled to their own volumes of the crystal. The smooth cutoff's middle is 360 eV in r²SCAN and 360 eV in the others. The vibrations of form 2 were run separately, in 4 minutes on an H100, and aren't among its listed runs.", "lab_check": "This method missed its lab check. The main method differed from 11 measured barriers of a metal's own adatom, on faces of Al, Cu, Ir, Rh and W, by 22% on average (9 too high), and gave no value for 1 more. Our limit for passing is 20%. Vacancies, formation energies and compounds' faces are unchecked.", "our_tests": "In r²SCAN, on pure metals, larger slabs moved 47 defects' easiest barriers on average by 5% of their mean size (0.29 eV at most, and 8 by over 10%), their formation energies by 10% (0.22 eV, and 22), and 39 activation energies by 4% (0.28 eV, and 7). Denser k-points moved barriers and activation energies by under 1% on average, and δD's prefactor by up to twofold. Compounds' faces weren't tested so. A search can miss a lower form or route. ", "about": "As this defect travels it carries 1 Zr atom the other way. A migration barrier is the highest saddle of the lowest route found on which the defect advances without end, over the lowest form that has the same atoms, which needn't lie on that route. How much it carries depends on its number too, so the activation energy adds its formation energy, with atoms taken from or given to the bulk. That is an effective energy at 300 °C, with the chemical potentials that the bulk's single defects set at the exact composition. δD is its number per area in equilibrium, with its vibrations' entropy, times its diffusion coefficient and an atom's volume, on a terrace with no steps or thermal expansion. Neither δD nor the activation energy is given where it forms for under 0.15 eV in this slab, since a face with so cheap a defect wouldn't stay as it was cut. Rates are from classical harmonic transition-state theory, with the forms in equilibrium with each other, and are poor for barriers under about 0.15 eV. All methods use r²SCAN's vibrations of all the free atoms, in which any mode under 0.9 THz counts as that, but for a saddle's unstable one. Diffusion is that of a walk on the listed hops. A hop with no prefactor of its own takes that of r²SCAN's limiting one, and a form with no vibrations of its own takes the entropy of r²SCAN's lowest. The walk's count of parallel paths can be threefold off. The temperatures stand for a working chip, an accelerated test and the hottest step in making its wiring, at zero pressure. The current's force isn't calculated here. Lengths are in Å, volumes in Å³, charges in e and moments in μB. Bader charges are rough, and are left out where the program found their basins unstable.", "search": {"about": "The potential tried hops of near atoms of either element into an empty site, and of two in a chain where one alone fell back. The defect had to stay within about 5 Å across, with at most three further misplaced atoms or empty sites, and no deeper than 1.6 Å. That width left out its displaced neighbours. A second search, from another seed, went on from the first. It sought no saddle over 7 eV. r²SCAN screened the likely hops by single points, and refined the lowest routes by climbing-image elastic bands.", "on the potential": {"forms": 4, "elastic bands": 34}, "in r²SCAN": {"single points": 7, "relaxations": 5, "elastic bands": 5}}, "supercell": [[12.259, 0.0, 0.0], [0.0, 11.5579, 0.0], [0.0, 0.0, 24.0]], "top layers of the clean face, in r²SCAN": {"Al": {"mean Bader charge": -0.16}, "Zr": {"mean Bader charge": 0.84}}, "forms, with energies over each method's lowest": [{"form": 1, "energy, eV": {"r²SCAN": 0.0, "PBEsol": 0.0, "RPBE": 0.0}, "in r²SCAN": {"parts": [{"part": "Zr vacancy", "site's depth under the top": 1.5, "neighbours": {"Al": "5 at 2.78, 6 at 2.80"}, "neighbours in the perfect cell": {"Al": "5 at 2.85, 2 at 2.90, 4 at 2.93"}, "neighbours' mean Bader charges": {"Al": -0.16}}], "structure": {"elements, in order": "Al30Zr6Al36Zr11", "positions": [[2.0432, 1.4447, 6.5], [2.0432, 4.3342, 6.5], [0.0, 2.8895, 7.9447], [2.0432, 4.3342, 9.3895], [2.0432, 1.4447, 9.3895], [2.0432, 7.2237, 6.5], [2.0432, 10.1132, 6.5], [0.0, 8.6684, 7.9447], [2.0432, 10.1132, 9.3895], [2.0432, 7.2237, 9.3895], [6.1295, 1.4447, 6.5], [6.1295, 4.3342, 6.5], [4.0863, 2.8895, 7.9447], [6.1295, 4.3342, 9.3895], [6.1295, 1.4447, 9.3895], [6.1295, 7.2237, 6.5], [6.1295, 10.1132, 6.5], [4.0863, 8.6684, 7.9447], [6.1295, 10.1132, 9.3895], [6.1295, 7.2237, 9.3895], [10.2158, 1.4447, 6.5], [10.2158, 4.3342, 6.5], [8.1727, 2.8895, 7.9447], [10.2158, 4.3342, 9.3895], [10.2158, 1.4447, 9.3895], [10.2158, 7.2237, 6.5], [10.2158, 10.1132, 6.5], [8.1727, 8.6684, 7.9447], [10.2158, 10.1132, 9.3895], [10.2158, 7.2237, 9.3895], [0.0, 0.0, 7.9447], [0.0, 5.7789, 7.9447], [4.0863, 0.0, 7.9447], [4.0863, 5.7789, 7.9447], [8.1727, 0.0, 7.9447], [8.1727, 5.7789, 7.9447], [0.0001, 0.0002, 10.9038], [1.9778, 1.4171, 12.3367], [2.0292, 4.2915, 12.3234], [-0.0002, 2.8028, 13.8327], [1.9481, 4.2106, 15.148], [1.9607, 1.4213, 15.0854], [-0.0001, 5.7791, 10.8293], [2.0293, 7.2667, 12.3234], [1.9779, 10.1414, 12.3369], [0.0001, 8.7557, 13.8329], [1.9604, 10.1381, 15.0851], [1.9479, 7.348, 15.1483], [4.0684, 0.0003, 10.8388], [6.1296, 1.4762, 12.3322], [6.1296, 4.3284, 12.3459], [4.0664, 2.883, 13.9857], [6.1297, 4.3229, 15.1379], [6.13, 1.5043, 15.1545], [4.0875, 5.7792, 10.8431], [6.1295, 7.2304, 12.346], [6.1296, 10.0828, 12.3321], [4.066, 8.6762, 13.9856], [6.1297, 10.0551, 15.154], [6.1295, 7.2369, 15.138], [8.1907, 0.0003, 10.8388], [10.2812, 1.4172, 12.337], [10.2296, 4.2915, 12.3236], [8.1927, 2.8832, 13.9845], [10.3106, 4.2102, 15.1489], [10.2977, 1.4222, 15.0868], [8.1716, 5.7792, 10.8431], [10.2298, 7.2668, 12.3235], [10.2813, 10.1415, 12.3369], [8.1934, 8.6764, 13.9857], [10.2991, 10.1386, 15.0854], [10.3112, 7.3486, 15.1486], [0.0, 2.8926, 10.8317], [0.0001, 8.6655, 10.832], [-0.0001, 5.779, 13.674], [4.0912, 2.8919, 10.8833], [4.094, 0.0007, 13.6772], [4.0913, 8.6665, 10.8834], [4.0301, 5.7796, 13.6902], [8.1677, 2.8918, 10.8831], [8.1652, 0.0006, 13.6771], [8.1677, 8.6665, 10.8834], [8.229, 5.7799, 13.6903]]}}}, {"form": 2, "energy, eV": {"r²SCAN": 0.24, "PBEsol": 0.13, "RPBE": 0.14}, "in r²SCAN": {"parts": [{"part": "Al vacancy", "site's depth under the top": 0.0}, {"part": "Al on Zr's site", "site's depth under the top": 1.5}], "the parts' distances from each other, from an antisite's lattice site": [2.93], "other atoms far off any site, with that distance": [["Al", 1.08]], "its vibrations' entropy over form 1's, in k": 0.6, "its share of these defects at 300 °C": 0.06}}, {"form": 3, "energy, eV": {"r²SCAN": 2.72, "PBEsol": 2.56, "RPBE": 2.45}, "in r²SCAN": {"parts": [{"part": "Al vacancy", "site's depth under the top": 0.0}, {"part": "Al on Zr's site", "site's depth under the top": 1.5}, {"part": "Al on Zr's site", "site's depth under the top": 1.5}, {"part": "Zr on Al's site", "site's depth under the top": 0.0}], "the parts' distances from each other, from an antisite's lattice site": [2.93, 2.93, 2.99, 4.09, 2.93, 2.93], "other atoms far off any site, with that distance": [["Zr", 0.64]]}}], "hops, with energies likewise": [{"hop": 1, "from form": 2, "to form": 1, "moves": ["Al goes 1.9 Å, from off the sites to Al's site"], "saddle, eV": {"r²SCAN": 0.3, "PBEsol": 0.23, "RPBE": 0.24}}, {"hop": 2, "from form": 1, "to form": 1, "moves": ["Al goes 3.92 Å, from Al's site to Al's site", "Al goes 3.92 Å, from Al's site to Al's site"], "saddle, eV": {"r²SCAN": 0.99, "PBEsol": 0.94, "RPBE": 0.75}}, {"hop": 3, "from form": 2, "to form": 3, "moves": ["Zr goes 2.57 Å, from Zr's site to Al's site", "Al goes 3.04 Å, from Al's site to Zr's site", "Al goes 1.19 Å, from off the sites to Zr's site"], "saddle, eV": {"r²SCAN": 2.93, "PBEsol": 2.71, "RPBE": 2.55}, "r²SCAN Vineyard prefactor from form 1, THz": 180.0}], "directions": {"along [001]": {"the hops in one period of r²SCAN's route, each in some orientation and sense": [3, 3, 1, 1], "limiting hop": {"r²SCAN": 3, "PBEsol": 3, "RPBE": 3}, "migration barrier, eV": {"r²SCAN": 2.93, "PBEsol": 2.71, "RPBE": 2.55, "spread": "0.38 eV, or 14% of their mean size"}, "activation energy, with its formation, eV": {"r²SCAN": 4.32, "PBEsol": 4.17, "RPBE": 3.82, "spread": "0.50 eV, or 12% of their mean size"}, "rates": {"r²SCAN unstable mode, i THz": 2.4, "r²SCAN Vineyard prefactor from form 1, in the fixed cell, THz": 180.0, "log10 of the passages over one such saddle each way, per second, over the number of defects in the lowest form": {"100 °C": {"r²SCAN": -25.4, "PBEsol": -22.3, "RPBE": -20.2, "spread": 5.2}, "300 °C": {"r²SCAN": -11.5, "PBEsol": -9.6, "RPBE": -8.1, "spread": 3.4}, "400 °C": {"r²SCAN": -7.7, "PBEsol": -6.0, "RPBE": -4.8, "spread": 2.9}}}, "log10 of the defect's own diffusion coefficient at 300 °C, in cm²/s": {"r²SCAN": -26.3, "PBEsol": -24.5, "RPBE": -23.1}, "log10 of δD, in cm³/s": {"100 °C": {"r²SCAN": -65.5, "PBEsol": -62.9, "RPBE": -58.4, "spread": 7.1}, "300 °C": {"r²SCAN": -45.2, "PBEsol": -43.3, "RPBE": -40.5, "spread": 4.7}, "400 °C": {"r²SCAN": -39.5, "PBEsol": -37.9, "RPBE": -35.5, "spread": 4.0}}, "limiting saddle, in r²SCAN": {"moving atoms": [{"element": "Zr", "off the straight line": 0.15, "neighbours": {"Al": "3 at 2.78, 2 at 2.92, 1 at 3.14, 1 at 3.34"}, "Bader charge": 0.76}, {"element": "Al", "off the straight line": 0.53, "neighbours": {"Al": "1 at 2.72, 1 at 2.79, 1 at 2.81, 1 at 2.92, 1 at 2.96, 1 at 3.18, 1 at 3.32, 1 at 3.44", "Zr": "1 at 2.78"}, "Bader charge": -0.09}, {"element": "Al", "off the straight line": 0.1, "neighbours": {"Al": "1 at 2.68, 1 at 2.73, 4 at 2.77, 1 at 2.82, 1 at 2.93, 1 at 3.07", "Zr": "1 at 2.79"}, "Bader charge": 0.01}], "structure": {"elements, in order": "Al30Zr6Al36Zr11", "positions": [[2.0432, 1.4447, 6.5], [2.0432, 4.3342, 6.5], [0.0, 2.8895, 7.9447], [2.0432, 4.3342, 9.3895], [2.0432, 1.4447, 9.3895], [2.0432, 7.2237, 6.5], [2.0432, 10.1132, 6.5], [0.0, 8.6684, 7.9447], [2.0432, 10.1132, 9.3895], [2.0432, 7.2237, 9.3895], [6.1295, 1.4447, 6.5], [6.1295, 4.3342, 6.5], [4.0863, 2.8895, 7.9447], [6.1295, 4.3342, 9.3895], [6.1295, 1.4447, 9.3895], [6.1295, 7.2237, 6.5], [6.1295, 10.1132, 6.5], [4.0863, 8.6684, 7.9447], [6.1295, 10.1132, 9.3895], [6.1295, 7.2237, 9.3895], [10.2158, 1.4447, 6.5], [10.2158, 4.3342, 6.5], [8.1727, 2.8895, 7.9447], [10.2158, 4.3342, 9.3895], [10.2158, 1.4447, 9.3895], [10.2158, 7.2237, 6.5], [10.2158, 10.1132, 6.5], [8.1727, 8.6684, 7.9447], [10.2158, 10.1132, 9.3895], [10.2158, 7.2237, 9.3895], [0.0, 0.0, 7.9447], [0.0, 5.7789, 7.9447], [4.0863, 0.0, 7.9447], [4.0863, 5.7789, 7.9447], [8.1727, 0.0, 7.9447], [8.1727, 5.7789, 7.9447], [0.0317, 0.0269, 10.8788], [2.0206, 1.4136, 12.4361], [2.0471, 4.2823, 12.278], [0.035, 2.8686, 13.7064], [1.9991, 4.1135, 15.1305], [-0.1091, -0.2015, 13.6365], [0.0003, 5.7947, 10.8058], [2.0669, 7.2088, 12.2638], [2.114, 10.1592, 12.495], [0.0459, 8.6507, 13.9666], [3.8437, 11.3787, 14.5053], [2.0719, 7.1394, 15.0331], [4.0586, 0.0072, 10.9544], [6.0401, 1.3954, 12.376], [6.1162, 4.2715, 12.3234], [3.971, 2.7191, 13.9221], [6.0473, 4.195, 15.1014], [6.0987, 1.389, 15.1183], [4.0971, 5.7693, 10.823], [6.1244, 7.2546, 12.344], [6.0645, 10.1413, 12.3641], [4.092, 8.6656, 13.915], [6.1273, 10.0509, 15.1428], [6.1334, 7.255, 15.1418], [8.1692, -0.0059, 10.8462], [10.2758, 1.4517, 12.3208], [10.2333, 4.3034, 12.3097], [8.2486, 2.8306, 14.0234], [10.3374, 4.2555, 15.1142], [10.5196, 1.4025, 15.1785], [8.167, 5.7694, 10.8325], [10.2178, 7.2437, 12.3278], [10.207, 10.0775, 12.3015], [8.1676, 8.6493, 13.8831], [10.2465, 10.0218, 15.1394], [10.2176, 7.2341, 15.1223], [-0.0057, 2.9144, 10.7874], [0.031, 8.6834, 10.8974], [0.0354, 5.7866, 13.6196], [4.0845, 2.8897, 10.8382], [1.5887, 1.232, 15.3206], [4.0816, 8.6654, 10.8712], [4.0726, 5.7382, 13.6487], [8.1727, 2.8817, 10.8883], [8.2266, -0.0159, 13.6933], [8.1685, 8.6539, 10.8588], [8.1665, 5.7363, 13.6767]]}}}, "across [001]": "The search found no route that advances without end."}, "for reference, copper's vacancy on (111), calculated alike": {"migration barrier, eV": {"r²SCAN": 0.74, "PBEsol": 0.75, "RPBE": 0.63}, "activation energy, with its formation, eV": {"r²SCAN": 1.61, "PBEsol": 1.68, "RPBE": 1.35}}, "run_times": ["r²SCAN relaxation of the crystal, and its stresses in each functional, in the DFT code (4 atoms): 23 s on 16 vCPUs (AMD EPYC).", "r²SCAN relaxation of the clean face in the DFT code (14 atoms): 7 s on 16 vCPUs (AMD EPYC).", "r²SCAN relaxation, 6 runs (83 to 84 atoms): 8 to 13 s each on one H100.", "r²SCAN single point, with a search for lower electronic states, in the DFT code, 7 runs (83 to 84 atoms): 16 to 26 s each on one H100.", "PBEsol single point, with a search for lower electronic states, in the DFT code, 7 runs (83 to 84 atoms): 12 to 25 s each on one H100.", "RPBE single point, with a search for lower electronic states, in the DFT code, 7 runs (83 to 84 atoms): 13 to 19 s each on one H100.", "r²SCAN vibrations in the DFT code (84 atoms): 24 s on one H100.", "search for forms and paths on a learned potential, 2 runs (83 atoms): 693 to 813 s each on 16 vCPUs (AMD EPYC).", "r²SCAN single points on proposed structures in the DFT code, 3 runs (83 atoms): 9 to 19 s each on one H100.", "r²SCAN climbing-image elastic band in the DFT code, 5 runs (83 atoms): 20 to 39 s each on one H100.", "r²SCAN vibrations, for some of the atoms, in the DFT code, 5 runs (83 atoms): 39 to 84 s each on one H100."]}